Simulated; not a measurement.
{"formula": "C22H34Cu2I2O4S4", "space_group": "C2/m", "property": "point defect", "of": {"defect": "I vacancy"}, "method": {"name": "r²SCAN+rVV10 supercell at one k-point, searched from several starting structures in PBEsol, corrected for its size, and set against HSE06's band edges", "program": "VASP 6.6.1, with our DFT code for the band edges and the permittivity, and pydefect 0.10.1 for the correction", "known_error": "Seven anion vacancies' levels were 0.6 eV from measured ones on average; formation energies were 0.5 eV off for Schottky and Frenkel pairs, nearly all in halides, and a like calculation of neutral oxygen vacancies was 0.8 eV off."}, "notes": ["Charges from +3 to −1 were calculated, in a supercell of 136 atoms whose images lie 10.2 Å apart. There, at one mean-value k-point, away from Γ, VASP relaxed eleven defect structures with PBEsol, and then, with r²SCAN+rVV10, the best at each charge that the defect held. A relaxation stops, often at its first step in the second functional, once it is predicted to gain under 4 meV more in the first or 8 meV in the second, and that gain is counted. One that runs out of steps may have up to 50 meV left. The size correction (after Kumagai and Oba) uses a static permittivity of 3.4 to 3.9 by axis.", "The remaining notes are on the crystal's structure and ground state.", "r²SCAN binds monovalent Cu in halides too weakly against divalent Cu and the metal, by 0.3 to 0.5 eV for each Cu atom in our tests against measurement. So it makes the real CuCl, CuBr and CuI unstable, and halides with less Cu too stable.", "r²SCAN+rVV10 puts Cu's and Ag's filled d levels too high, so such a compound's gap is typically 0.6 to 1.1 eV too narrow, and can close."], "caution": "Some of these results are doubtful; see the notes after them.", "structure": {"cell": {"a": 8.159, "b": 18.673, "c": 9.286, "beta": 106.4}, "sites": [["Cu", "4i", 0.1692, 0, 0.5552], ["H", "4g", 0, 0.3685, 0], ["H", "8j", 0.0825, 0.1491, 0.1324], ["H", "8j", 0.0846, 0.3668, 0.7806], ["H", "8j", 0.102, 0.4439, 0.6772], ["H", "8j", 0.0769, 0.1559, 0.627], ["H", "8j", 0.1932, 0.1954, 0.0208], ["H", "8j", 0.2156, 0.2389, 0.3716], ["H", "8j", 0.159, 0.2628, 0.7567], ["H", "8j", 0.2095, 0.1305, 0.8027], ["C", "4g", 0, 0.4267, 0], ["C", "8j", 0.01, 0.4624, 0.8708], ["C", "8j", 0.0252, 0.418, 0.7414], ["C", "8j", 0.0806, 0.1972, 0.0637], ["C", "8j", 0.2361, 0.265, 0.272], ["C", "8j", 0.2087, 0.1578, 0.6984], ["O", "8j", 0.086, 0.2608, 0.1493], ["S", "8j", 0.1765, 0.3974, 0.4017], ["I", "4i", 0.0266, 0, 0.2598]], "relaxed_in": "r²SCAN+rVV10", "starting_structure": "a measured one from the Crystallography Open Database"}, "values": {"stable_charges": null, "transition_levels": null, "formation_energy_with_fermi_level_at_valence_band_top_eV": null, "formation_energy_with_fermi_level_in_mid_gap_eV": null}, "ground_state": {"method": "r²SCAN+rVV10", "program": "our DFT code", "energy_above_hull_meV_per_atom": 147, "magnetic_order": "none"}, "notes_on_the_results": {"notes": ["The band edges are HSE06's, by our DFT code, 3.6 eV apart. Aligned by the mean electrostatic potential, HSE06's valence-band top lies 0.68 eV below r²SCAN+rVV10's, and its conduction-band bottom 0.36 eV above r²SCAN+rVV10's, whose gap is 2.54 eV with the supercell's settings. These values leave out spin–orbit coupling, which narrows the ground state's gap by 0.05 eV. Unless it is said below, a deep level stays put while those edges move, so its depth changes by that edge's shift.", "The defect's levels aren't settled, since at a charge of +2 a run didn't finish or didn't settle.", "The study goes on without counting those runs of the defect, so none of the numbers below is settled. That leaves no calculated state at a charge of +2, though one there may be stable. It may lie far lower, so any formation energy below may be far too high, and any charge beyond those that were calculated is a guess. As the Fermi level rises through the gap, the defect's charge goes from +1 to 0, then −1. (+1/0) lies 2.02 eV above the valence-band top and 1.57 eV below the conduction-band bottom. (0/−1) lies 3.27 eV above the valence-band top and 0.32 eV below the conduction-band bottom.", "At a charge of +1, its 2 nearest Cu (at first 2.66 Å away) move by 0.5 to 0.8 Å outwards, and its 6 nearest H (at first 3.06 to 3.11 Å away) move by up to 0.1 Å outwards and 0.3 Å inwards. At a charge of 0, with one unpaired electron and 71% of the atoms' spin on two Cu and one I, its 2 nearest Cu (at first 2.66 Å away) move about 0.15 Å outwards, and its 6 nearest H (at first 3.06 to 3.11 Å away) move by up to 0.1 Å outwards and 0.2 Å inwards. At a charge of −1, its 2 nearest Cu (at first 2.66 Å away) move about 0.2 Å inwards, and its 6 nearest H (at first 3.06 to 3.11 Å away) move by under 0.05 Å on average.", "Formation energy, not settled: 2.76 eV with the Fermi level in mid-gap (0.96 eV at the valence-band top and 2.66 eV at the conduction-band bottom), with a chemical potential, counted from the element at 0 K, of 0.00 eV for I, in equilibrium with elemental C and solid CH₄ from the Materials Project. By these energies the crystal can't form from H₂, I₂ and O₂ at 1000 K and 1 bar (−0.71 eV for H, −1.06 eV for I and −1.10 eV for O), so, of the growths that its competing phases allow, the one that needs the least of those gases is taken, whether or not it is the best. These energies put the crystal 147 meV per atom above its competing phases of other formulas, so it is taken as level with them, which narrows the chemical potentials' range or fixes them.", "At a charge of 0 the defect can capture a hole from the valence-band top, which frees 2.02 eV. Its luminescence isn't settled, since its levels aren't, so these numbers are only for information. The atoms then move, by 7.5 amu^½ Å in mass-weighted distance, and give 0.59 eV to phonons, so the emission peaks at 1.43 eV. Of that relaxation, 0.06 eV is the correction for the cell's size, mostly for the ions' polarisation beyond it. The motion and its forces are only those within the cell. By the forces that set off that motion, the phonons' mean energy is 33 meV, and so the Huang–Rhys factor is 18. That makes the band 0.33 eV wide at half its height in the cold, and 0.44 eV at 300 K. The two states' parabolas cross 0.87 eV up, which is the classical barrier to capture without light. Any error in HSE06's gap passes into these energies.", "At a charge of +2 at least one starting structure didn't settle, or rearranged the whole cell, and is left out."]}, "run_times": {"this_property": ["Our DFT code, r²SCAN single point, 2 runs (68 atoms): 10 s (20 k-points) and 17 s (60 k-points) on 16 vCPUs (AMD EPYC).", "Our DFT code, r²SCAN single point with band energies, 4 runs (68 atoms): from 12 s (20 k-points, bands at 10 k-points) to 24 s (20 k-points, bands at 31 k-points) on 16 vCPUs, summing to 70 s.", "Our DFT code, HSE06 single point with band energies (68 atoms, 20 k-points, bands at 1 k-point): 4.9 min on 32 vCPUs (Intel Xeon).", "Our DFT code, r²SCAN DFPT Γ-point phonons, permittivity and Born charges with their ground state (68 atoms, 24 k-points, further k-points of its own for the field's response): 6.0 min on 16 vCPUs (Intel Xeon).", "pydefect, finite-size charge corrections, 11 runs: 2 to 3 s each on 4 vCPUs, summing to 24 s.", "Its runs, timed or not, include those on the perfect crystal, and any on an element, but not those behind its hull of competing phases."]}}